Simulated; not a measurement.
{"formula": "HgCl2", "space_group": "Pnma", "property": "the band gap in LAK, TASK, mTASK or HLE17, semilocal stand-ins for a hybrid", "method": {"name": "a meta-GGA made for gaps, starting from the crystal as relaxed in r²SCAN+rVV10", "program": "VASP 6.6.1", "settings": {"functional": "mTASK"}, "run_in": "mTASK", "in_general": "Each meta-GGA is self-consistent on the ground state's structure and magnetic order, without spin–orbit coupling. Against measured gaps, our mean signed errors for s–p semiconductors and for insulators over 4.5 eV were: TASK +0.1 and −0.5 eV, mTASK +0.4 and +0.5, LAK −0.2 and −2.4, HLE17 −0.3 and −1.7, and r²SCAN −0.6 and −2.5. All were low for oxides with empty d shells, and TASK averaged −0.7 in oxides and fluorides. VASP gives the levels, and our own scripts find the band edges. Any check in GPAW calls Libxc through a wrapper of our own for LAK and HLE17, and makes some of its PAW files afresh."}, "structure": {"cell": {"a": 12.642, "b": 5.863, "c": 4.269}, "sites": [["Hg", "4c", 0.1249, 0.25, 0.0462], ["Cl", "4c", 0.2676, 0.25, 0.3831], ["Cl", "4c", 0.4833, 0.25, 0.7941]], "relaxed_in": "r²SCAN+rVV10", "starting_structure": "a measured one from the Crystallography Open Database"}, "values": {"band_gap_in_mTASK_in_eV": 4.4, "excess_of_the_least_direct_gap_over_the_band_gap_in_mTASK_in_eV": 0}, "notes_on_the_results": {"notes": ["Band gap in mTASK, by VASP, on the structure that r²SCAN+rVV10 gave: 4.40 eV, direct, at Γ.", "Band gap in r²SCAN+rVV10 itself, by our DFT code in the ground state: 3.16 eV, direct, at Γ."]}, "run_times": {"this_calculation": ["VASP, mTASK ground state and band-edge search (12 atoms, 32 k-points): 3.9 min on 16 vCPUs (Intel Xeon)."]}}